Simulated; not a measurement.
{"formula": "AlAs", "space_group": "F-43m", "property": "relaxed structure and ground state", "method": {"name": "rVV10", "program": "VASP 6.6.1", "in_general": "The crystal is relaxed with density functional theory in VASP, a plane-wave PAW code, using rVV10, a nonlocal van der Waals functional, with spin. DFT starts from a learned potential's guess (PET-MAD or PET-OMat) where that lies near the starting structure, and from the starting structure too where the guess goes far. A few collinear magnetic orders are tried wherever a moment survives, and the relaxation keeps the starting symmetry unless such an order lowers it. All this is at 0 K, for perfectly ordered crystals, without zero-point energy, spin–orbit coupling or a Hubbard U. VASP gives the energies, forces and stresses, and our own optimiser moves the atoms and the cell, with the stress corrected for the finite cutoff."}, "values": {"volume_Å3_per_atom": 23.81, "density_g_per_cm3": 3.55, "formation_energy_eV_per_atom": -0.499, "band_gap_eV": 1.51, "least_direct_gap_eV": 1.53, "magnetic_order": "none"}, "structure": {"cell": {"a": 5.754}, "sites": [["Al", "4a", 0, 0, 0], ["As", "4c", 0.25, 0.25, 0.25]], "relaxed_in": "rVV10", "starting_structure": "a measured one from the Crystallography Open Database", "before_relaxation": {"space_group": "F-43m", "cell": {"a": 5.661}, "sites": [["Al", "4a", 0, 0, 0], ["As", "4c", 0.25, 0.25, 0.25]]}}, "measured": ["Measured at an unlisted temperature: a = 5.661 Å (Leszczynski et al., Crystal Research and Technology 27, 97, 1992; COD 1540257). The relaxed volume is 5.0% larger."], "notes_on_the_results": {"notes": ["Relaxed AlAs: space group F-43m, 2 atoms in the primitive cell, 23.81 Å³ per atom, 3.55 g/cm³", "Neighbours: Al has 4 As at 2.49 Å [AlAs₄ tetrahedron]. As has 4 Al at 2.49 Å.", "Formation energy: −0.499 eV per atom, from fcc Al (space group Fm-3m) and grey As (space group R-3m).", "Magnetism: no moments survive from a start with parallel spins.", "Band gap (rVV10): 1.51 eV, indirect, from Γ to X. The least direct gap is 1.53 eV, at Γ."]}, "run_times": {"this_calculation": ["VASP, rVV10 single point, 2 runs (2 atoms): 10 s (432 k-points) and 11 s (5×5×5 k-mesh, spin-polarised, light settings) on 16 vCPUs (AMD EPYC).", "The learned potential PET-OMat, finite-difference Hessian to precondition DFT's relaxation (2 atoms): 9 s on 4 vCPUs (AMD EPYC).", "VASP, rVV10 relaxation (2 atoms, 5×5×5 k-mesh, 3 steps): 13 s on 16 vCPUs (AMD EPYC).", "VASP, rVV10 single point with band energies (2 atoms, 6×6×6 k-mesh, bands at 85 k-points): 25 s on 16 vCPUs (Intel Xeon).", "Together these used 16 vCPU-minutes."]}}